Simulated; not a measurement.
{"formula": "LaS", "space_group": "Fm-3m", "property": "the optical frequencies, with the atoms that move in each", "method": {"name": "lattice dynamics at Γ, starting from the crystal as relaxed in r²SCAN0", "program": "our DFT code", "run_in": "r²SCAN0", "as_run": ["Our DFT code calculated the vibrations at Γ from displacements in r²SCAN0, for the relaxed crystal. No second code here has checked a metal's vibrations in a hybrid."], "in_general": "The harmonic frequencies at the zone centre of the primitive cell are calculated in the ground state's own method and magnetic order, for a metal or an insulator. They leave out the longitudinal shift, anharmonicity and the rest of the zone, so they can't show that a crystal is stable. Against 15 or more crystals' measurements, r²SCAN's and HSE06's highest frequency was typically 2 or 3% off, more if soft. Our DFT code gives the force constants, or VASP the forces on displaced atoms, from which our own scripts take them. The scripts impose the crystal's symmetry and the acoustic sum rule, and find the modes."}, "values": {"lowest_optical_vibration_at_Γ_in_cm⁻¹": 267, "highest_vibration_at_Γ_without_the_longitudinal_shift_in_cm⁻¹": 267}, "structure": {"cell": {"a": 5.872}, "sites": [["La", "4a", 0, 0, 0], ["S", "4b", 0.5, 0.5, 0.5]], "relaxed_in": "r²SCAN0", "starting_structure": "a measured one from the Crystallography Open Database"}, "notes_on_the_results": {"notes": ["Our DFT code calculated the vibrations at Γ from displacements in r²SCAN0, for the relaxed crystal. No second code here has checked a metal's vibrations in a hybrid.", "Optical vibrations at Γ in cm⁻¹: 267 (×3). Its kinetic energy is 81% S and 19% La.", "Each element's frequency in cm⁻¹, if one of its atoms moved in every primitive cell, all in step, with the other atoms held, as a root mean square over sites and directions: La 116 and S 241. The root mean square of all the frequencies at Γ, with the three acoustic ones as zero, is 189 cm⁻¹."]}, "run_times": {"this_calculation": ["Our DFT code, r²SCAN0 finite-difference Γ-point phonons with their ground state (2 atoms, 16×16×16 k-mesh): 2.0 min on 32 vCPUs (Intel Xeon).", "Our DFT code, r²SCAN single point with band energies (2 atoms, 1,024 k-points, bands at 145 k-points): 3 s on 4 vCPUs (AMD EPYC).", "Together these used 65 vCPU-minutes."]}}